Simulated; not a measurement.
{"formula": "Mg4SnSi", "space_group": "R-3m", "property": "effective masses", "method": {"name": "r²SCAN without spin–orbit coupling or phonons, as the bare bands' conductivity masses, averaged over each edge's carriers at 300 K", "program": "The DFT code and BoltzTraP2 26.3.1", "known_error": "In our tests against HSE06 with spin–orbit coupling, r²SCAN's mean masses were 8% off for the electrons of 12 semiconductors and 13% off for the holes of nine, which were mostly too light."}, "notes": ["A carrier's mass is the harmonic mean over directions.", "The distance to the next band is the least at one k-point, among the states within 0.1 eV of the edge.", "Spin–orbit coupling on its heavy atoms can change the masses markedly.", "Spin–orbit coupling splits a degenerate valence top, and can make the holes' density-of-states mass lighter.", "Coordinates of k are in the reciprocal axes of the conventional cell.", "The remaining notes are on the crystal's structure and ground state.", "With spin–orbit coupling a gap in r²SCAN is usually too narrow, so it needn't be nearer the real one than the gap without."], "caution": "The crystal's structure or ground state is in some doubt; see the notes after the results.", "values": {"electron_mass_mₑ": 0.28, "electron_masses_by_direction_mₑ": {"in the ab plane": 0.21, "along c": 0.68}, "electron_density_of_states_mass_mₑ": 0.81, "effective_density_of_conduction_states_at_300_K_per_cm3": 1.8e+19, "conduction_bottom_at": "zone-boundary point k = (0, 0.5, 1)", "distance_to_the_next_conduction_band_eV": 0.08, "hole_mass_mₑ": 0.31, "hole_masses_by_direction_mₑ": {"in the ab plane": 0.23, "along c": 1.0}, "hole_density_of_states_mass_mₑ": 0.85, "effective_density_of_valence_states_at_300_K_per_cm3": 2e+19, "valence_top_at": "Γ", "distance_to_the_next_valence_band_eV": 0.0}, "measured": ["Measured on Mg2Si0.5Sn0.5 (alloy, Fm-3m): electron mass 0.9 m_e (1.9e+20 carriers per cm³, density-of-states, from Sommerfeld coefficient, Sb-doped (y = 0.01), low-temperature heat capacity).", "Measured on Mg2Si0.5Sn0.5 (alloy, Fm-3m): electron mass 0.9 m_e (polycrystal, 1.9e+20 carriers per cm³, density-of-states, n-type, Sb-doped, two conduction bands, low-temperature heat capacity)."], "structure": {"cell": {"a": 4.636, "c": 22.674}, "sites": [["Mg", "6c", 0, 0, 0.1283], ["Mg", "6c", 0, 0, 0.3788], ["Sn", "3a", 0, 0, 0], ["Si", "3b", 0, 0, 0.5]], "relaxed_in": "r²SCAN", "starting_structure": "a calculated one from the Materials Project"}, "ground_state": {"method": "r²SCAN", "program": "dft", "energy_above_hull_meV_per_atom": 20, "magnetic_order": "none"}, "notes_on_the_results": {"notes": ["Two bands meet at the valence top, to within 5 meV.", "The remaining notes are on the crystal's structure and ground state.", "In r²SCAN, a gap as narrow as this crystal's is often half the real one, or less."]}, "run_times": {"this_property": ["r²SCAN single point with band energies, 5 runs (6 atoms, 196 k-points): from 6 s (bands at 1 k-point) to 17 s (bands at 256 k-points) on 4 vCPUs (AMD EPYC), summing to 61 s.", "r²SCAN single point with band energies, 2 runs (6 atoms, 196 k-points, bands at 320 k-points): 7 to 9 s each on 16 vCPUs (AMD EPYC).", "BoltzTraP2, band interpolation and Boltzmann transport (6 atoms, 5 bands, 776 irreducible k-points): 39 s on 4 vCPUs (AMD EPYC).", "Together these used 11 vCPU-minutes."]}}